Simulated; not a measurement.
{"formula": "Ta4WSe10", "space_group": "Cm", "property": "band gap", "method": {"name": "HSE06, without phonons or spin–orbit coupling", "program": "dft", "known_error": "In our tests HSE06 left no gap in two magnets that are measured to have one of about 1 eV or more."}, "notes": ["The calculation keeps the crystal's symmetry, so it could miss a gap that needs orbitals or charges to order, or atoms to pair.", "Spin–orbit coupling, which is left out, can open a gap in a partly filled 4d or 5d shell.", "An atomic sphere holds only a third to three quarters of a 4d or 5d ion's spin.", "The remaining notes are on the crystal's structure and ground state.", "The magnetic orders were compared without spin–orbit coupling, which is strong on Ta, and can change which is lowest.", "r²SCAN+rVV10 can give a metal moments that are too large, or that the real one lacks, and can choose the wrong order."], "caution": "The crystal's structure or ground state is in some doubt; see the notes after the results.", "structure": {"cell": {"a": 18.923, "b": 3.423, "c": 10.227, "beta": 97.46}, "sites": [["Ta", "2a", 0, 0, 0], ["Ta", "2a", 0.1912, 0, 0.6185], ["Ta", "2a", 0.3978, 0, 0.2054], ["Ta", "2a", 0.7967, 0, 0.4088], ["W", "2a", 0.5978, 0, 0.8043], ["Se", "2a", 0.0581, 0, 0.623], ["Se", "2a", 0.1974, 0, 0.8665], ["Se", "2a", 0.2617, 0, 0.2209], ["Se", "2a", 0.3994, 0, 0.4601], ["Se", "2a", 0.4632, 0, 0.8158], ["Se", "2a", 0.6007, 0, 0.0556], ["Se", "2a", 0.6618, 0, 0.4254], ["Se", "2a", 0.7964, 0, 0.6604], ["Se", "2a", 0.8632, 0, 0.0173], ["Se", "2a", 1.0004, 0, 0.2559]], "relaxed_in": "r²SCAN+rVV10", "starting_structure": "a guess, made by putting other elements into another crystal's structure, and relaxing or resizing it with learned potentials"}, "values": {"band_gap_eV": 0.0, "sizes_of_the_largest_moments_within_atomic_spheres_μB": {"Ta": 0.46}}, "ground_state": {"method": "r²SCAN+rVV10", "program": "dft", "energy_above_hull_meV_per_atom": 1, "band_gap_eV": 0.0, "band_gap_with_spin_orbit_eV": 0.0, "magnetic_order": "ferromagnetic", "kind_of_order_is_decided_in_this_method": false}, "notes_on_the_results": {"notes": ["The valence and conduction bands overlap, by at least 0.50 eV.", "It isn't counted as a half-metal in HSE06: the minority spin has a gap of 0.32 eV, but the Fermi level lies at or beyond its upper edge.", "The remaining notes are on the crystal's structure and ground state.", "The magnetic order is undecided, since the lowest states are too close to rank with confidence.", "Spin–orbit coupling takes the ground state's density of states at the Fermi level from 0.20 to 0.24 per eV per atom."]}, "run_times": {"this_property": ["HSE06 single point with band energies (15 atoms, 60 k-points, bands at 10 k-points, spin-polarised): 4.0 min on 16 vCPUs (AMD EPYC).", "HSE06 single point with band energies (15 atoms, 60 k-points, bands at 10 k-points, spin-polarised): 2.1 min on 32 vCPUs (AMD EPYC).", "PBEsol+U single point, 7 runs (15 atoms, 10 k-points, spin-polarised): 10 to 45 s each on 4 vCPUs, summing to 3.1 min.", "PBEsol+U search for the lowest filling of the orbitals (15 atoms, 10 k-points, spin-polarised, light settings): 2.1 min on 4 vCPUs (Intel Xeon).", "Together these used 2.5 vCPU-hours."]}}